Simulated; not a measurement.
{"formula": "RhPd4Ag", "space_group": "Fddd", "property": "orbital make-up of the electronic states", "method": {"name": "r²SCAN, with Löwdin's projections of the states", "program": "our DFT code", "known_error": "In our tests on 61 crystals, our DFT code and VASP agreed within 0.05 eV on a centre and 1 point on a share nine times in ten, but another choice of orbitals often changes a share by 10 to 60% of itself, and typically moves a centre by 0.1 eV, or by 0.3 for an early metal's d and 0.7 for a metal's p."}, "notes": ["Our DFT code projects the states on free atoms' orbitals, made orthogonal by Löwdin's method, and our own script averages over energy, so counts and shares are approximate.", "A shell's centre is the mean energy of the middle 80% of its filled states, over all its element's atoms, and its marks are the means around their 10% and 90% points. Its count includes its share of the bonds, so a formally empty shell has one too.", "Energies are from the Fermi level, and states are counted down to −12 eV. A shell may have gaps between its marks, so its centre is a mean and needn't be a level. Weight in a distant band can pull a mark far out, and the centre too.", "Densities of states are of both spins, and are converged to about 5%, except beside narrow peaks and in dips. Those at the Fermi level are averaged over about 0.1 eV, so beside a steep edge they take in its tail.", "The rest of the states lies in shells that aren't named, such as most elements' outer s, or in no orbital, as between the atoms. Most metals' empty p shells aren't projected on, so their neighbours' counts and shares take in part of that weight.", "The remaining notes are on the crystal's structure and ground state.", "r²SCAN can give a metal moments that are too large, or that the real one lacks, and can choose the wrong order."], "caution": "The crystal's structure or ground state is in some doubt; see the notes after the results.", "values": {"filled_shells": {"Rh 4d": {"electrons_per_atom": 8.2, "centre_eV": -2.25, "lower_mark_eV": -4.7, "upper_mark_eV": -0.4}, "Pd 4d": {"electrons_per_atom": 9.3, "centre_eV": -2.49, "lower_mark_eV": -4.7, "upper_mark_eV": -0.6}, "Ag 4d": {"electrons_per_atom": 9.8, "centre_eV": -4.33, "lower_mark_eV": -5.4, "upper_mark_eV": -1.9}}, "states_at_the_fermi_level_per_eV_per_atom": 0.71, "mean_states_per_eV_per_atom_in_ranges_from_the_fermi_level": {"−1.5 to 0 eV": 1.68, "−0.3 to 0 eV": 1.37, "0 to 0.3 eV": 0.66, "0 to 1.5 eV": 0.49}, "shares_at_the_fermi_level_percent": {"Pd 4d": 58, "Rh 4d": 28, "Ag 4d": 4, "the rest": 10}, "states_at_the_fermi_level_per_eV_per_atom_of_its_element": {"Rh 4d": 1.2, "Pd 4d": 0.61, "Ag 4d": 0.15}}, "structure": {"origin_choice": 2, "cell": {"a": 5.553, "b": 7.872, "c": 16.634}, "sites": [["Rh", "8a", 0.125, 0.125, 0.125], ["Pd", "16g", 0.125, 0.125, 0.29], ["Pd", "16g", 0.125, 0.125, 0.456], ["Ag", "8b", 0.125, 0.125, 0.625]], "relaxed_in": "r²SCAN", "starting_structure": "a calculated one from the Alexandria database"}, "ground_state": {"method": "r²SCAN", "program": "our DFT code", "energy_above_hull_meV_per_atom": 75, "magnetic_order": "ferromagnetic"}, "notes_on_the_results": {"notes": ["Within 1.5 eV of the Fermi level the density of states, per eV and atom and averaged over about 0.1 eV, is highest (1.94) at −0.70 eV. Within 1.5 eV of the Fermi level it is lowest (0.26) at the upper end of that range.", "The remaining notes are on the crystal's structure and ground state.", "The ground state leaves out spin–orbit coupling, which is strong on Rh, and can change or remove the moments, and with them the order and any gap."]}, "run_times": {"this_property": ["Our DFT code, r²SCAN single point with density of states (12 atoms, 8×8×8 k-mesh, 15×15×15 k-mesh for the density of states, spin-polarised): 3.9 min on 16 vCPUs (Intel Xeon)."]}}